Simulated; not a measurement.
{"formula": "BaBiO(AsO4)", "space_group": "P-1", "property": "Seebeck coefficient against doping and temperature", "of": {"carriers": "electrons"}, "method": {"name": "Boltzmann equation at a constant relaxation time, on HSE06's bands with spin–orbit coupling, as our own script fitted them to its levels and r²SCAN's", "program": "The DFT code and BoltzTraP2 26.3.1", "known_error": "In our only tests with gaps over 1 eV in r²SCAN, on three oxides and TiCoSb, whose gaps reach 2.2 eV, it fell short of all 14 measured coefficients, typically by a third."}, "notes": ["BoltzTraP2 interpolated the bands from 302 k-points that symmetry leaves distinct, and misses further points near the edges by about 1 meV.", "Each mass is that of one parabolic band with as many electrons and the same conductivity or Seebeck coefficient.", "The values without an axis are for grains of all orientations side by side. In so low a symmetry the axes are the conductivity's principal ones, which are found anew at each doping and temperature.", "While one sign of carrier conducts, the coefficient depends on how the relaxation time changes with energy, and not on its length. The second set of values has scattering in proportion to the density of states, which in doped crystals missed measurements by more, nearly always falling short, and sometimes had the wrong sign.", "The highest power factor is sought among the dopings of 10¹⁷ to 10²¹ per cm³ that give the coefficient the carriers' own sign, and leave the Fermi level within 0.5 eV of the gap.", "Doping only moves the Fermi level in the static crystal's bands, which is crude at 10²¹ per cm³. Phonon drag and polarons are left out, and whether the crystal can be so doped or so heated isn't calculated.", "The remaining notes are on the crystal's structure and ground state.", "With spin–orbit coupling a gap in r²SCAN is usually too narrow, so it needn't be nearer the real one than the gap without."], "values": {"net_doping_per_cm3": [1e+18, 1e+19, 1e+20, 1e+21], "seebeck_coefficient_microvolt_per_K": {"300 K": [-576, -380, -198, -72], "600 K": [-681, -483, -289, -111], "900 K": [-725, -526, -329, -137]}, "seebeck_coefficient_with_scattering_by_density_of_states_microvolt_per_K": {"300 K": [-492, -296, -120, -39], "600 K": [-604, -407, -216, -70], "900 K": [-667, -469, -274, -102]}, "seebeck_coefficient_by_axis_microvolt_per_K": {"best conducting": {"300 K": [-583, -386, -206, -82], "600 K": [-692, -494, -300, -120], "900 K": [-736, -537, -340, -146]}, "second": {"300 K": [-567, -371, -187, -50], "600 K": [-659, -461, -266, -86], "900 K": [-700, -502, -305, -111]}, "third": {"300 K": [-558, -362, -186, -78], "600 K": [-677, -479, -287, -117], "900 K": [-729, -530, -334, -148]}}, "conductivity_over_relaxation_time_1e18_per_ohm_m_s": {"300 K": [0.02, 0.2, 1.9, 14], "600 K": [0.015, 0.15, 1.5, 12], "900 K": [0.012, 0.12, 1.2, 9.8]}, "conductivity_over_relaxation_time_by_axis_1e18_per_ohm_m_s": {"best conducting": {"300 K": [0.035, 0.35, 3.3, 27], "600 K": [0.029, 0.28, 2.8, 24], "900 K": [0.024, 0.24, 2.3, 20]}, "second": {"300 K": [0.023, 0.23, 2.1, 12], "600 K": [0.015, 0.15, 1.4, 9.7], "900 K": [0.011, 0.11, 1.0, 7.7]}, "third": {"300 K": [0.0029, 0.028, 0.25, 1.6], "600 K": [0.002, 0.02, 0.19, 1.4], "900 K": [0.0016, 0.016, 0.15, 1.3]}}, "fermi_level_above_the_conduction_band_bottom_eV": {"300 K": [-0.11, -0.04, 0.02, 0.14], "600 K": [-0.28, -0.16, -0.04, 0.12], "900 K": [-0.48, -0.3, -0.12, 0.09]}, "conductivity_mass_in_electron_masses": {"300 K": [1.4, 1.4, 1.5, 2.1], "600 K": [1.9, 1.9, 1.9, 2.4], "900 K": [2.3, 2.4, 2.4, 2.9]}, "seebeck_mass_in_electron_masses": {"300 K": [1.9, 1.9, 2.0, 2.5], "600 K": [2.1, 2.1, 2.2, 2.0], "900 K": [2.0, 2.0, 2.0, 1.8]}, "highest_power_factor_over_relaxation_time_1e10_W_per_m_K2_s": {"300 K": 8.8, "600 K": 17, "900 K": 20}, "doping_at_that_power_factor_per_cm3": {"300 K": 4e+20, "600 K": 4e+20, "900 K": 6e+20}, "seebeck_coefficient_at_that_power_factor_microvolt_per_K": {"300 K": -115, "600 K": -171, "900 K": -185}, "gap_of_these_bands_eV": 4.41}, "structure": {"cell": {"a": 6.257, "b": 7.193, "c": 7.257, "alpha": 106.93, "beta": 103.16, "gamma": 108.85}, "sites": [["Ba", "2i", 0.1871, 0.3371, 0.1311], ["Bi", "2i", 0.3872, 0.9521, 0.7444], ["As", "2i", 0.1777, 0.3537, 0.6523], ["O", "2i", 0.0229, 0.6374, 0.2312], ["O", "2i", 0.0423, 0.178, 0.4032], ["O", "2i", 0.2746, 0.9672, 0.9954], ["O", "2i", 0.3414, 0.5939, 0.6507], ["O", "2i", 0.3867, 0.294, 0.7913]], "relaxed_in": "r²SCAN", "starting_structure": "a guess, made by putting other elements into another crystal's structure, and relaxing or resizing it with learned potentials"}, "ground_state": {"method": "r²SCAN", "program": "dft", "energy_above_hull_meV_per_atom": 2, "magnetic_order": "none"}, "notes_on_the_results": {"notes": ["The bands are r²SCAN's, corrected by a fit to HSE06's own levels at 40 k-points. Near the edges the fit misses a point that is left out of it by about 2 meV, on average.", "The bands have a gap of 4.41 eV, against a gap of 3.68 eV in r²SCAN with spin–orbit coupling.", "Within 0.3 eV of their bottom, the conduction bands have minima at the zone-boundary point k = (0.5, −0.5, 0) (one valley). Here k is in the reciprocal axes of the conventional cell. Valleys with a barrier of under 15 meV between them count as one.", "The remaining notes are on the crystal's structure and ground state.", "Without spin–orbit coupling, a wide gap in r²SCAN of an oxide of Bi is typically within about 10% of the measured edge of absorption."]}, "run_times": {"this_property": ["r²SCAN+SOC single point with band energies, 6 runs (16 atoms, 36 k-points): from 9 s (bands at 10 k-points) to 50 s (bands at 84 k-points) on 16 vCPUs (AMD EPYC), summing to 3.6 min.", "Gaussian-process model of a hybrid's correction to the bands, 3 runs: 1 to 2 s each on 4 vCPUs (AMD EPYC), summing to 4 s.", "HSE06+SOC single point with band energies, 2 runs (16 atoms, 18 k-points, light settings): 1.9 min (bands at 12 k-points) and 2.3 min (bands at 18 k-points) on 16 vCPUs (AMD EPYC).", "BoltzTraP2, band interpolation and Boltzmann transport (16 atoms, 7 bands, 302 irreducible k-points): 5 s on 4 vCPUs (AMD EPYC).", "BoltzTraP2, band interpolation and search for valleys (16 atoms, 7 bands, 302 irreducible k-points): 2 s on 4 vCPUs (AMD EPYC).", "Together these used 2.1 vCPU-hours."]}}